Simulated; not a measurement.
{"formula": "KMnHP3O10", "space_group": "P-1", "property": "band gap and magnetic moments under pressure", "method": {"name": "r²SCAN+U (U = 1.7 eV on Mn), from cells of slightly less and more volume with the shape and atoms relaxed, at 0 K", "program": "dft", "known_error": "In our tests of r²SCAN on nine mostly stiff crystals without moments, the gap's dE/d ln V was on average 1.0 eV from the measured one and its dE/dP 7 meV per GPa, though a soft crystal's error per GPa can be many times that, and those tests say nothing of a magnet's slopes."}, "notes": ["The remaining notes are on the crystal's structure and ground state.", "In our tests on oxides, the gap in r²SCAN with a U missed measured ones by 0.5 eV on average, and was about as often too wide as too narrow.", "r²SCAN+U can choose the wrong magnetic order, or give one to a crystal that really has none."], "caution": "The crystal's structure or ground state is in some doubt; see the notes after the results.", "values": {"gap_slope_with_pressure_meV_per_GPa": null, "gap_slope_with_log_volume_eV": null, "least_direct_gap_slope_with_log_volume_eV": null, "log_moment_slope_with_log_volume": null, "hydrostatic_bulk_modulus_GPa": null}, "structure": {"cell": {"a": 7.184, "b": 7.314, "c": 9.189, "alpha": 71.38, "beta": 73.66, "gamma": 70.36}, "sites": [["K", "2i", 0.0719, 0.4581, 0.2411], ["Mn", "1a", 0, 0, 0], ["Mn", "1h", 0.5, 0.5, 0.5], ["H", "1b", 0, 0, 0.5], ["H", "1e", 0.5, 0.5, 0], ["P", "2i", 0.2409, 0.8837, 0.2863], ["P", "2i", 0.3359, 0.6916, 0.7962], ["P", "2i", 0.3526, 0.1042, 0.7151], ["O", "2i", 0.0969, 0.041, 0.3705], ["O", "2i", 0.1392, 0.7276, 0.9106], ["O", "2i", 0.1798, 0.1474, 0.8494], ["O", "2i", 0.1831, 0.885, 0.1402], ["O", "2i", 0.2823, 0.6725, 0.3911], ["O", "2i", 0.3324, 0.5736, 0.6876], ["O", "2i", 0.3477, 0.2661, 0.5681], ["O", "2i", 0.3604, 0.9052, 0.6786], ["O", "2i", 0.4484, 0.9478, 0.2202], ["O", "2i", 0.4776, 0.395, 0.1301]], "relaxed_in": "r²SCAN+U (U = 1.7 eV on Mn)", "starting_structure": "a calculated one from the Materials Project"}, "ground_state": {"method": "r²SCAN+U", "program": "dft", "energy_above_hull_meV_per_atom": 0, "band_gap_eV": 1.5, "magnetic_order": "ferromagnetic", "kind_of_order_is_decided_in_this_method": false}, "notes_on_the_results": {"notes": ["Under pressure the structure rearranges, with atoms moving by up to 0.23 Å, so the numbers that follow may be far off, and don't count as results. With 2% less and more volume (steps of 0.02 in ln V), and the shape and atoms relaxed, in the same magnetic order, the pressure changes by +0.35 and −0.37 GPa, which is a bulk modulus of 18.0 GPa. Each 1% of volume changes a by 0.31%, b by 0.19% and c by 0.65%, and the angles too. The r²SCAN+U gap changes by +109 meV when squeezed and by −136 meV when stretched. Those make no single slope. The squeezed side alone gives a dE/d ln V of −5.45 eV and the stretched side −6.80, and neither counts as a result. The least direct gap changes by +124 meV when squeezed and by −139 meV when stretched, so its dE/d ln V is −6.57 eV and its dE/dP is 364.7 meV per GPa. The integral of the spin density's size, which is 0.26 μB per atom, changes by 0.00% when squeezed and by +0.07% when stretched, so d ln m/d ln V is 0.02. The net moment doesn't change.", "The remaining notes are on the crystal's structure and ground state.", "The magnetic order is undecided, since the lowest states are too close to rank with confidence."]}, "run_times": {"this_property": ["r²SCAN+U relaxation in a fixed cell, 11 runs (32 atoms, 100 k-points, spin-polarised): from 95 s (5 steps) to 2.9 min (7 steps) on 16 vCPUs (AMD EPYC), summing to 26 min.", "r²SCAN+U single point with band energies, 3 runs (32 atoms, 100 k-points, bands at 56 k-points, spin-polarised): 49 to 56 s each on 16 vCPUs (AMD EPYC), summing to 2.6 min.", "Together these used 7.7 vCPU-hours."]}}